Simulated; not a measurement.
{"formula": "LiAgGaBr5", "space_group": "C2/c", "property": "band gap", "method": {"name": "HSE06, without phonons or spin–orbit coupling, but for the values that name the coupling", "program": "dft", "known_error": "In our tests on 80 compounds of Cu or Ag, HSE06 missed the measured gap by 0.35 eV on average, and was usually too narrow."}, "notes": ["Coordinates of k are in the reciprocal axes of the conventional cell."], "values": {"band_gap_eV": 3.88, "gap_type": "direct", "valence_top_at": "Γ", "conduction_bottom_at": "Γ", "least_direct_gap_eV": 3.88, "band_gap_with_spin_orbit_eV": 3.85}, "structure": {"cell": {"a": 9.756, "b": 10.775, "c": 9.384, "beta": 114.18}, "sites": [["Li", "4a", 0, 0, 0], ["Ag", "4e", 0, 0.3347, 0.25], ["Ga", "4e", 0, 0.6638, 0.25], ["Br", "4e", 0, 0.0952, 0.25], ["Br", "8f", 0.1346, 0.2163, 0.6463], ["Br", "8f", 0.1655, 0.4689, 0.9435]], "relaxed_in": "r²SCAN+rVV10", "starting_structure": "a calculated one from the Alexandria database"}, "ground_state": {"method": "r²SCAN+rVV10", "program": "dft", "energy_above_hull_meV_per_atom": 59, "band_gap_eV": 3.1, "magnetic_order": "none"}, "notes_on_the_results": {"notes": ["The valence bands are as high at a point near k = (0.47, 0, −0.39), to within 0.01 eV.", "The gap with spin–orbit coupling is HSE06's, less the 0.03 eV that the coupling takes from the gap in r²SCAN on this structure."]}, "run_times": {"this_property": ["HSE06 single point with band energies (16 atoms, 18 k-points, bands at 5 k-points): 45 s on 16 vCPUs (Intel Xeon).", "r²SCAN single point (16 atoms, 30 k-points): 19 s on 4 vCPUs (Intel Xeon).", "r²SCAN single point (16 atoms, 100 k-points): 11 s on 16 vCPUs (AMD EPYC).", "r²SCAN single point with band energies (16 atoms, 30 k-points, bands at 44 k-points): 12 s on 16 vCPUs (Intel Xeon).", "r²SCAN single point with band energies, 2 runs (16 atoms, 30 k-points): 25 s (bands at 15 k-points) and 27 s (bands at 16 k-points) on 4 vCPUs (Intel Xeon).", "r²SCAN+SOC single point with band energies (16 atoms, 30 k-points, with a search for the band edges over many further k-points): 27 s on 16 vCPUs (Intel Xeon).", "Together these used 30 vCPU-minutes.", "Of these, the runs added for a study of the band edges with spin–orbit coupling (methods run: r²SCAN, r²SCAN+SOC) used 18 vCPU-minutes.", "A calculation may also rest on runs that weren't added for it."]}}